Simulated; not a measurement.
{"film": "Ru", "face": "Ru(10-11)", "precursor": "Ru(dmpd)2", "co_reactants": ["CH3OH"], "abbreviations": {"dmpd": "2,4-dimethylpentadienyl, C7H11", "Hdmpd": "2,4-dimethyl-1,3-pentadiene, C7H12"}, "about": "A calculated cycle of thermal atomic layer deposition (ALD), in growth on one face of the film itself, so it says nothing of nucleation on another material. Its values are calculated, and use a measurement only where they say so. The precursor and the process may never have been tried, and volatility wasn't calculated. * marks an adsorbed species, (g) a gas and (s) a solid. Formulas show which atoms are joined, and no multiple bonds.", "caveat": "In rev-vdW-DF2's tests of this slab with Cl, CO and an adatom, a finer k-mesh than the energies' moved an energy of adsorption by up to 0.02 eV (1.0%), a wider cell (where the site was the same) by 0.008 eV (0.4%), and more held layers by 0.09 eV (4.8%), where the percentages are of those energies' mean size.", "series": ["Thermal ALD on Ru(10-11) with CH3OH, in which the metal's precursor changes", "Thermal ALD on Ru(10-11) from Ru(dmpd)2, in which the co-reactant changes", "Thermal ALD from Ru(dmpd)2 and CH3OH, in which the film or its face changes"], "conditions": "Ru(dmpd)2 at 10 Pa for 2 s, then CH3OH at 100 Pa for 10 s, each followed by 5 s in vacuum.", "method": {"slab": "The slab was cut from the crystal at rev-vdW-DF2's lattice (a = 2.711, c = 4.276 Å), and is 6.5 Å thick, with its lowest 50% of atoms held. In rev-vdW-DF2 its surface energy is 10% above that of the lowest face that was tried, (0001).", "dft": "Plane-wave PAW DFT in our DFT code. Each adsorbed fragment and each step was calculated alone on a slab about 11 to 14 Å wide. Learned potentials proposed poses and paths, and rev-vdW-DF2 gave the structures and the adsorbates' harmonic vibrations. r²SCAN+rVV10, optB88-vdW and RPBE are single points on those. optB88-vdW is close kin to rev-vdW-DF2, so their agreement shows little. RPBE has no dispersion, and can leave a molecule unbound on those structures, which acts as a false barrier to its landing, so its kinetics means little for bulky precursors.", "network": "The steps were listed by rule: the loss of each ligand, the scissions of small fragments, chosen transfers of H and of ligands, and the ways to volatile products. A step outside that list may be faster. A metal complex or silane that any of our cycles doses is taken only in the pose in which it lands, even where a step makes it on the face. Some have a form that is lower by 0.2 to about 2 eV, so such a step can be far too slow. A larger ligand breaks down only by the one or two routes that a rough search with the learned potential PET-MAD found easiest, and takes H in one order. That choice matters: for one Ru precursor, adding other cycles' carbon fragments cut the growth 7 to 600 times, and the precursor's own deposition thousands of times.", "rates": "Harmonic transition-state theory, on the adsorbates' own modes less a saddle's lowest, with those under 50 cm⁻¹ raised to that, and ideal gases with their full entropy. There's no tunnelling, and equivalent paths count once. Diffusion and a molecule's landing in its adsorbed state are assumed to have no barrier. An atom joins or leaves a solid, with no barrier, as a bare adatom. On a flat face a lone one usually lies well above the solid, so the last ligand may leave more easily at a real step or island. A metal atom can also do so with one of the face's O, as at a kink, and in a further run with one halogen. Either can give etching, which may or may not be real. Where DFT's layers of a compound film's own elements, or of Al or Zn, gather into islands, atoms also pass straight between those and the solids, which can speed etching as well as growth, though a step's values are a lone adatom's. Other atoms first have to leave theirs.", "simulation": "Our own mean-field rate equations, with 15 sites a nm² and nothing fitted to measurements, ran from the clean face for up to 100 cycles. Residues can go on building up for thousands, so even a growth that isn't marked as still changing may later fall, or stop. By-products never return, one with a metal, Si or B but no C or H leaves no faster than its vapour pressure in that functional allows (where it isn't also a reactant, and the calculated solids and 100 Pa of O2 can make it up; RPBE's is often many powers of ten above the others', and can give false etching), and the face keeps its structure. In a cycle, residues stay on top and block the face, and a solid that their chemical potentials favour is only noted. The precursor was also run by itself, on the steps that all its cycles on this face share, and once more with its metal's carbides, nitrides, oxides and phosphides free to grow and one atomic layer of the film within reach. Any carbon of its own can also become graphite, with no barrier, in a third such run, and in no other. In those three its own O, and its N except on a nitride, are crowded as its other fragments are. No other solid has a surface of its own, so the model can miss the growth of an oxide that ends a real window. The cycles ended sooner only where they repeated exactly, or were very slow to integrate. Any others are marked as still changing if their deposit varied by over 5% plus 0.005 atoms a nm² in the last 30, unless they swing. A swing's mean can depend on the time steps. Bare foreign adatoms that are under 1e-20 a site name no solid, unless the face also holds islands of them, or bare carbon chains.", "crowding": "A fragment's binding weakens as in DFT's layers of it, or of one with the same two or more atoms other than H, and steeply beyond the densest, which a small cell can make too sharp for a large ligand. Any other, and NH3, is raised by the layer's spreading pressure times its van der Waals footprint, and if it's volatile by at most its binding. Any attraction in DFT's layers is left out, unless single atoms gather into islands. A gas with a calculated vapour pressure counts as volatile above 1e-4 Pa, a sharp switch that can itself start or stop the growth. Only this cycle's own layers lend their curves, so another cycle on this face may crowd the same fragment differently. A molecule that may lie on top of the layer takes almost no room, so one that evaporates slowly can pile up past a layer. A metal complex's saddle is raised as its reactants are, and any other by the mean of its two sides. There are no hydrogen bonds between unlike species, so NH3 and H2O are hindered too much. In 5678 of our rev-vdW-DF2 calculations of a fragment or a saddle in a layer of another, made after this rule was chosen, the mean rise was 0.52 eV, and 0.80 eV by this rule, whose mean error was 0.50 eV (77% of the rises' mean size). 40% of those layers were of O, CO, Cl or F, and 75% on pure metals. A full layer can jam, since a step's products need their whole size in it, which can give a false lack of growth. Growth can be very sensitive to those sizes: making one residue 7% smaller cut one cycle's a hundredfold, and giving fragments that differ only in H their own sizes, in place of one, moved some onsets by over 200 K, in several functionals alike. The model also assumes that H crowds only H, that bare metal atoms crowd only each other, that a co-reactant's own O, N, halogen, Si, B, Al or Zn species crowd only each other (but for O beside a halide or oxide precursor), and that all the rest crowd each other. In DFT's layers those groups do crowd each other. The assumption stands in for a real layer's defects and for reactions on top of it, so the groups' amounts can add up to more than a real face holds. One further run has a single group. Where a layer was calculated in two cells, and its lone fragment binds more strongly in the wider one than in the narrower, that gain is left out, as is any smaller repulsion."}, "checks_against_measurements": ["This model missed our pass mark against published processes (70% of each outcome right, and temperatures within 50 K, better than guessing their median and 75% in order). So did an earlier version, whose cases guided its changes. It ran at its own doses, on flat faces, and is fitted to no case, but wasn't built blind to any. Growth counted, self-limited or not, at any temperature that the paper tried, unless one foreign solid stayed favoured. The figures are rev-vdW-DF2's. Its new cases are too few for a pass. Of 6 processes that grew the metal, it grew it in 3, but all of those are just old cases with one more dose. In 6 that grew an oxide or a nitride, it grew no metal, but nothing else either. For 7 precursors, its temperatures of decomposition were a mean 219 K from the published ones (42% of the absolute temperature; +162 K with its sign), or 120 K (23%; +40 K) if their carbon can become graphite, against 85 K for guessing their median. Many of the published ones are only upper bounds, and one is disputed. On the old cases, which are no test of the changes, it grew the metal in 19 of the 24 that did (RPBE in 4, and rev-vdW-DF2 in 2 if every adsorbate crowds every other), and wrongly in 3 of the 11 that didn't. It was off by 78 K (16%; +58 K) in 18 lowest reported temperatures of growth, against 47 K for guessing, and by 267 K (50%; +255 K) in 8 of decomposition, or 126 K (24%; +37 K) with graphite, against 86 K. Temperatures outside 50 to 650 °C count as those ends, and without graphite 9 of the 15 precursors didn't decompose below 650 °C. Most of the processes that grew the metal burn the ligands of Ru, Rh or Ir, and none confirms the model's growth from a chloride, or of a silicide or an aluminide.", "The model also missed our pass mark on published processes for Co, Cu, Ni, Pt, W and four nitrides, with no silicide or aluminide among them. They were listed beforehand, but the model was then changed after runs on closely related cycles, and a few weren't calculated. In rev-vdW-DF2 it grew the metal in 13 of 15 that did (7 if every adsorbate crowds every other, and 4 in RPBE), though two of those were only a Cu precursor's own decomposition. The count stayed at 13 until more of nitrogen's steps were added, which made it 14, but that came after these results had been seen, so the gain is no test. It grew the metal in just 2 of 12 more that had been set aside as poorer tests. It grew a conducting nitride in 2 of 10 that did, and only from 450 °C. Of 28 that gave an oxide, another nitride or nothing, it wrongly grew the conductor in 11 (4 with that crowding), and nothing in 14. With O₂ or O₃ as the only co-reactant, all 12 processes of Co, Cu, Ni and W really gave oxides, but it gave the metal in 7. It was off by a mean 122 K (23% of the absolute temperature; +89 K with its sign) in 11 lowest reported temperatures of growth, most of all on the nitrides, against 79 K for guessing their median. In 11 temperatures of decomposition, many only bounds and none on Cu or Ni, it was off by 264 K (51%; +264 K), or 135 K (26%; +84 K) with graphite, against 66 K. Those figures count as 650 °C the 2 that didn't grow below that, and the 7 that didn't decompose (1 with graphite).", "Against the tabulated enthalpies of 26 whole reactions of 12 precursors (halides, carbonyls and RuO₄), for each molecule of precursor, the mean absolute error was 1.57 eV (47% of the mean size) in rev-vdW-DF2, 1.59 (47%) in r²SCAN+rVV10, 1.94 (57%) in optB88-vdW and 1.76 (52%) in RPBE. Every one was too far uphill in every method, so the methods' spread doesn't show this error. VASP repeated three of them in all but RPBE, and was a further 0.05 to 0.36 eV uphill (2% to 13% of the error). In rev-vdW-DF2, 93 differences between them of over 0.3 eV (5.1 on average) were 15% off, and 95% had the right sign. So rev-vdW-DF2 missed our pass mark (0.5 eV and 15%). For 3 that burn two precursors' ligands, the mean absolute error was 5.53 eV (8.9% of the mean size) in rev-vdW-DF2, 4.46 (7.1%) in r²SCAN+rVV10, 5.67 (9.1%) in optB88-vdW and 4.88 (7.8%) in RPBE. So rev-vdW-DF2 missed our pass mark (the same).", "Against 15 barriers of small molecules on Ru, Rh, Ir and NiAl, derived from measurements (three are those of functionals that match molecular beams, one of them RPBE), the mean absolute error was 0.41 eV (46% of the mean size) in rev-vdW-DF2, 0.50 (55%) in r²SCAN+rVV10, 0.35 (39%) in optB88-vdW and 0.16 (18%) in RPBE. On average rev-vdW-DF2 put the 7 from the gas 0.56 eV (77%) too low, the 5 splittings on the surface 0.29 eV (31%) too low and the 3 recombinations 0.28 eV (22%) too high. In rev-vdW-DF2, 29 differences between them of over 0.2 eV (0.87 on average) were 58% off, and 86% had the right sign. So rev-vdW-DF2 missed our pass mark (0.2 eV and 25%, with differences under 50% off and 85% right in sign). RPBE met it. Trends between faces are barely tested. No measured case had a halogen, a precursor or a large ligand, or was on Mo or a silicide.", "Against 9 binding energies of H, O and small molecules on Ru, Rh and Ir, derived from measurements, the mean absolute error was 0.33 eV (29% of the mean size) in rev-vdW-DF2, 0.49 (43%) in r²SCAN+rVV10, 0.33 (29%) in optB88-vdW and 0.29 (25%) in RPBE. In rev-vdW-DF2, all of them were too strong. RPBE's error is mostly that of NH₃ and two alkanes, which it binds too weakly or not at all. In rev-vdW-DF2, 7 differences between them of over 0.2 eV (0.61 on average) were 25% off, and 100% had the right sign. So rev-vdW-DF2 missed our pass mark (0.2 eV and 25%, with differences under 50% off and 85% right in sign). Trends between faces are barely tested. No measured case had a halogen, a precursor or a large ligand, or was on Mo or a compound."], "this_network": {"fragments": 59, "steps": {"with a saddle": 79, "with no saddle on their lowest proposed path": 2, "with an estimated top": 4}, "layers": 11}, "how_steps_are_given": "Each functional's list is the reaction energy and the barrier (electronic, in eV), and log10 of the rate constant per second at 200, 300 and 400 °C. All are for the bare face, and count from reactants that lie apart, so crowding changes them. A rate is the constant times each reactant's coverage, and a landing's is for one site at its dose's pressure. The bonds and the prefactor are rev-vdW-DF2's, and the prefactor goes with the electronic barrier at 300 °C. The lists of fastest steps rank only scissions, chosen transfers and desorption, and not additions or most other reverse steps, which may be faster.", "cycle": {"simulation": "rev-vdW-DF2's at 400 °C", "outcome": "no growth of Ru, with solid C favoured", "route": "A closed route for one unit of film, which doesn't run at any useful rate. It's pieced together from the commonest steps in any of that simulation's cycles, with a preference for taking up a co-reactant and for ordinary by-products.", "net": {"reaction": "Ru(dmpd)2(g) + 1/2 CH3OH(g) → Ru(s) + 2 Hdmpd(g) + 1/2 CO(g)", "electronic energy, and free energy at 200, 300 and 400 °C with each gas at 1 bar, in eV": {"rev-vdW-DF2": [-0.43, -1.65, -1.9, -2.14], "r²SCAN+rVV10": [-0.31, -1.53, -1.77, -2.01], "optB88-vdW": [-0.51, -1.73, -1.97, -2.22], "RPBE": [-1.02, -2.24, -2.48, -2.73]}, "agreement": "The functionals agree on the sign at 300 °C, where they differ by up to 0.71 eV, or 35% of its mean size.", "by_other_methods": {"about": "Enthalpy at 298 K, partly from measurement. The gases and the solid's free atoms are in each method, in Gaussians, with rev-vdW-DF2's vibrations. The atoms condense by their elements' measured enthalpies of sublimation (CRC Handbook, 2000), and a compound forms from its elements in rev-vdW-DF2. It has no spin–orbit coupling, whose lowering of a heavy atom would put deposition further downhill. No rate or simulation uses it. Against the tabulated enthalpies of 12 reductions of gaseous halides and oxides by H₂, the mean absolute error was 0.46 eV (20% of the mean size) in ωB97M-V, 0.55 (23%) in ωB97M(2) and 0.35 (15%) in CCSD(T). So ωB97M-V missed our pass mark (0.5 eV and 15%). On the 26 reactions by which the slabs' methods were checked, the mean absolute error was 0.72 eV (21% of the mean size) in ωB97M-V, 0.85 (25%) in ωB97M(2) and 0.32 (9.4%) in CCSD(T). On the 3 that burn ligands, the mean absolute error was 1.68 eV (2.7% of the mean size) in ωB97M-V, 1.68 (2.7%) in ωB97M(2) and 0.32 (2.1%) in CCSD(T) (on the 1 that gave a value). No scored case had Rh or Ir.", "enthalpy_at_25_°C_eV": {"CCSD(T)": -0.47, "ωB97M-V": -1.0, "ωB97M(2)": -0.11}}}, "doses": [{"dose": "Ru(dmpd)2", "sum": "Ru(dmpd)2(g) + 2 CHC* → Ru(s) + 2 Hdmpd(g) + 2 C2*", "steps": [{"step": "Ru(dmpd)2(g) → Ru(dmpd)2*", "rev-vdW-DF2": [-1.82, 0.0, 3.7, 3.6, 3.6], "r²SCAN+rVV10": [-2.33, 0.0, 3.7, 3.6, 3.6], "optB88-vdW": [-1.81, 0.0, 3.7, 3.6, 3.6], "RPBE": [0.68, 0.68, -8.0, -6.7, -5.8]}, {"step": "CHC* → C2* + H*", "times": "2", "rev-vdW-DF2": [0.4, 1.44, -0.4, 2.0, 3.7], "r²SCAN+rVV10": [0.31, 1.44, -0.4, 2.0, 3.7], "optB88-vdW": [0.47, 1.51, -1.2, 1.3, 3.1], "RPBE": [0.49, 1.49, -1.0, 1.5, 3.3], "bonds_at_the_saddle": "C–H 1.46 Å", "log10_prefactor": 14.6}, {"step": "Ru(dmpd)2* + H* → Ru(dmpd)* + Hdmpd*", "note": "Its top isn't a converged saddle, but is held where a learned potential's was.", "rev-vdW-DF2": [-3.29, 9.3, 9.9, 10.3], "r²SCAN+rVV10": [-3.5, 0.3, 9.7, 10.2, 10.6], "optB88-vdW": [-3.22, 0.36, 9.1, 9.7, 10.1], "RPBE": [-2.6, 0.53, 7.2, 8.1, 8.8], "log10_prefactor": 12.8}, {"step": "Ru(dmpd)* → Ru* + dmpd*", "note": "Its lowest proposed path had no saddle. Any further barrier is the height of a pose on that path over the lowest one.", "rev-vdW-DF2": [-0.09, 9.2, 9.9, 10.4], "r²SCAN+rVV10": [-0.05, 0.47, 8.6, 9.4, 9.9], "optB88-vdW": [0.02, 0.47, 8.7, 9.4, 10.0], "RPBE": [0.01, 0.58, 7.5, 8.4, 9.1], "log10_prefactor": 13.5}, {"step": "dmpd* + H* → Hdmpd*", "rev-vdW-DF2": [0.61, 0.99, 1.8, 3.8, 5.3], "r²SCAN+rVV10": [0.73, 1.08, 0.8, 3.0, 4.6], "optB88-vdW": [0.87, 3.1, 4.9, 6.2], "RPBE": [0.35, 0.82, 3.7, 5.4, 6.6], "bonds_at_the_saddle": "C–H 1.40 Å", "log10_prefactor": 12.5}, {"step": "Hdmpd* → Hdmpd(g)", "times": "2", "rev-vdW-DF2": [2.76, 2.76, -10.3, -5.1, -1.5], "r²SCAN+rVV10": [3.2, 3.2, -15.0, -9.0, -4.8], "optB88-vdW": [2.66, 2.66, -9.2, -4.2, -0.8], "RPBE": [0.79, 0.79, 10.8, 12.2, 13.1], "log10_prefactor": 19.2}, {"step": "Ru* → Ru(s)", "reaction_energy_eV": {"rev-vdW-DF2": -0.82, "r²SCAN+rVV10": -0.86, "optB88-vdW": -0.75, "RPBE": -0.7}}]}, {"dose": "CH3OH", "sum": "1/2 CH3OH(g) + 2 C2* → 1/2 CO(g) + 2 CHC*", "steps": [{"step": "CH3OH(g) → CH3OH*", "times": "1/2", "rev-vdW-DF2": [-0.82, 0.0, 5.2, 5.1, 5.1], "r²SCAN+rVV10": [-0.97, 0.0, 5.2, 5.1, 5.1], "optB88-vdW": [-0.85, 0.0, 5.2, 5.1, 5.1], "RPBE": [-0.23, 0.0, 3.9, 3.7, 3.6]}, {"step": "CH3OH* → CH3O* + H*", "times": "1/2", "rev-vdW-DF2": [-0.95, 0.48, 9.3, 9.8, 10.3], "r²SCAN+rVV10": [-1.07, 0.53, 8.8, 9.4, 9.9], "optB88-vdW": [-0.89, 0.53, 8.7, 9.4, 9.9], "RPBE": [-0.69, 0.7, 7.0, 8.0, 8.7], "bonds_at_the_saddle": "O–H 1.27 Å", "log10_prefactor": 14.1}, {"step": "CH3O* → HCHO* + H*", "times": "1/2", "rev-vdW-DF2": [-0.35, 0.73, 6.2, 7.3, 8.1], "r²SCAN+rVV10": [-0.46, 0.73, 6.2, 7.3, 8.1], "optB88-vdW": [-0.21, 0.81, 5.4, 6.6, 7.5], "RPBE": [-0.1, 0.84, 5.1, 6.4, 7.3], "bonds_at_the_saddle": "C–H 1.43 Å", "log10_prefactor": 13.7}, {"step": "HCHO* → HCO* + H*", "times": "1/2", "rev-vdW-DF2": [-0.51, 0.12, 12.6, 12.7, 12.8], "r²SCAN+rVV10": [-0.56, 0.11, 12.7, 12.8, 12.9], "optB88-vdW": [-0.47, 0.15, 12.3, 12.4, 12.6], "RPBE": [-0.48, 0.13, 12.5, 12.6, 12.7], "bonds_at_the_saddle": "C–H 1.53 Å", "log10_prefactor": 13.8}, {"step": "HCO* → CO* + H*", "times": "1/2", "rev-vdW-DF2": [-0.67, 0.53, 9.0, 9.8, 10.4], "r²SCAN+rVV10": [-0.71, 0.48, 9.5, 10.3, 10.8], "optB88-vdW": [-0.6, 0.59, 8.3, 9.2, 9.9], "RPBE": [-0.81, 0.52, 9.1, 9.9, 10.5], "bonds_at_the_saddle": "C–H 1.49 Å", "log10_prefactor": 14.5}, {"step": "C2* + H* → CHC*", "times": "2", "rev-vdW-DF2": [-0.4, 1.03, 2.8, 4.6, 6.0], "r²SCAN+rVV10": [-0.31, 1.13, 1.7, 3.8, 5.3], "optB88-vdW": [-0.47, 1.04, 2.6, 4.5, 5.9], "RPBE": [-0.49, 1.01, 3.0, 4.9, 6.2], "bonds_at_the_saddle": "C–H 1.46 Å", "log10_prefactor": 13.7}, {"step": "CO* → CO(g)", "times": "1/2", "rev-vdW-DF2": [2.19, 2.19, -6.9, -2.9, -0.2], "r²SCAN+rVV10": [2.37, 2.37, -8.8, -4.5, -1.5], "optB88-vdW": [2.07, 2.07, -5.6, -1.8, 0.7], "RPBE": [1.63, 1.63, -0.9, 2.0, 4.0], "log10_prefactor": 16.3}]}]}, "competing_reactions": {"fastest_steps_of_each_reactant_and_ligand": {"Ru(dmpd)2*": [{"step": "Ru(dmpd)2* → Ru(dmpd)* + dmpd*", "note": "Its top isn't a converged saddle, but is held where a learned potential's was.", "rev-vdW-DF2": [-3.9, 0.19, 11.2, 11.5, 11.7], "r²SCAN+rVV10": [-4.23, 0.12, 11.9, 12.1, 12.2], "optB88-vdW": [-3.63, 0.23, 10.7, 11.1, 11.3], "RPBE": [-2.94, 9.6, 10.1, 10.5], "log10_prefactor": 13.1}, {"step": "Ru(dmpd)2* + H* → Ru(dmpd)* + Hdmpd*", "values": "as above"}, {"step": "Ru(dmpd)2* → Ru(CH3C(CH2)CC(CH2)CH3)(dmpd)* + H*", "rev-vdW-DF2": [-3.65, 0.74, 6.5, 7.5, 8.3], "r²SCAN+rVV10": [-3.91, 0.74, 6.4, 7.5, 8.2], "optB88-vdW": [-3.28, 0.87, 5.1, 6.4, 7.3], "RPBE": [-2.51, 0.93, 4.4, 5.8, 6.8], "bonds_at_the_saddle": "C–H 1.44 Å", "log10_prefactor": 14.0}, {"step": "Ru(dmpd)2* → Ru(dmpd)2(g)", "rev-vdW-DF2": [1.82, 1.82, -2.0, 1.4, 3.8], "r²SCAN+rVV10": [2.33, 2.33, -7.4, -3.0, 0.0], "optB88-vdW": [1.81, 1.81, -1.9, 1.5, 3.9], "RPBE": [-0.68, 0.0, 13.0, 13.1, 13.1], "log10_prefactor": 17.4}], "CH3OH*": [{"step": "CH3OH* → CH3O* + H*", "values": "as above"}, {"step": "CH3OH* → CH3OH(g)", "rev-vdW-DF2": [0.82, 0.82, 7.9, 9.2, 10.2], "r²SCAN+rVV10": [0.97, 0.97, 6.3, 7.9, 9.0], "optB88-vdW": [0.85, 0.85, 7.6, 9.0, 9.9], "RPBE": [0.23, 0.23, 13.0, 13.1, 13.1], "log10_prefactor": 16.5}, {"step": "CH3OH* → CH2OH* + H*", "rev-vdW-DF2": [-0.46, 0.52, 7.8, 8.5, 9.0], "r²SCAN+rVV10": [-0.6, 0.51, 7.9, 8.6, 9.0], "optB88-vdW": [-0.29, 0.62, 6.7, 7.6, 8.2], "RPBE": [-0.1, 0.74, 5.5, 6.6, 7.4], "bonds_at_the_saddle": "C–H 1.47 Å", "log10_prefactor": 13.1}], "dmpd*": [{"step": "dmpd* → CH3C(CH2)CC(CH2)CH3* + H*", "rev-vdW-DF2": [0.29, 11.2, 11.5, 11.8], "r²SCAN+rVV10": [-0.45, 0.31, 10.9, 11.4, 11.7], "optB88-vdW": [-0.39, 10.7, 11.2, 11.5], "RPBE": [-0.42, 0.33, 10.8, 11.2, 11.6], "bonds_at_the_saddle": "C–H 1.63 Å", "log10_prefactor": 14.1}]}, "the_precursor_alone": {"about": "One dose and purge of the precursor on the clean face at 400 °C, in rev-vdW-DF2's simulation.", "gases_given_off_less_taken_up_per_nm2": {"H2(g)": 7.4, "Ru(dmpd)2(g)": -0.67}, "left_on_each_nm2": {"C*": 3.3, "C2*": 3.1}, "one_of_its_routes": "Ru(dmpd)2(g) → Ru(s) + 11 H2(g) + 4 C2* + 6 C*", "steps": [{"step": "Ru(dmpd)2(g) → Ru(dmpd)2*", "values": "as above"}, {"step": "Ru(dmpd)2* → Ru(dmpd)* + dmpd*", "values": "as above"}, {"step": "Ru(dmpd)* → Ru* + dmpd*", "values": "as above"}, {"step": "dmpd* → CH3C(CH2)CC(CH2)CH3* + H*", "times": "2", "values": "as above"}, {"step": "CH3C(CH2)CC(CH2)CH3* → CH3C(CH)CC(CH2)CH3* + H*", "times": "2", "rev-vdW-DF2": [-0.51, 0.24, 11.6, 11.9, 12.2], "r²SCAN+rVV10": [-0.66, 0.24, 11.6, 11.9, 12.1], "optB88-vdW": [-0.36, 0.27, 11.3, 11.7, 11.9], "RPBE": [-0.45, 0.27, 11.3, 11.7, 11.9], "bonds_at_the_saddle": "C–H 1.58 Å", "log10_prefactor": 14.0}, {"step": "CH3C(CH)CC(CH2)CH3* → CH3C(CH)CC(CH)CH3* + H*", "times": "2", "rev-vdW-DF2": [-0.42, 0.43, 10.0, 10.7, 11.1], "r²SCAN+rVV10": [-0.48, 0.47, 9.6, 10.3, 10.8], "optB88-vdW": [-0.37, 0.46, 9.7, 10.4, 10.9], "RPBE": [0.5, 9.3, 10.1, 10.6], "bonds_at_the_saddle": "C–H 1.54 Å", "log10_prefactor": 14.5}, {"step": "CH3C(CH)CC(CH)CH3* → CH3C(C)CC(CH)CH3* + H*", "times": "2", "rev-vdW-DF2": [-0.3, 0.63, 8.2, 9.1, 9.8], "r²SCAN+rVV10": [0.67, 7.8, 8.8, 9.5], "optB88-vdW": [-0.24, 0.67, 7.7, 8.8, 9.5], "RPBE": [-0.24, 0.7, 7.4, 8.5, 9.3], "bonds_at_the_saddle": "C–H 1.66 Å", "log10_prefactor": 14.7}, {"step": "CH3C(C)CC(CH)CH3* → CH3C(C)CH* + CH3CC*", "times": "2", "rev-vdW-DF2": [-0.5, 0.79, 5.6, 7.0, 8.0], "r²SCAN+rVV10": [-0.58, 0.81, 5.4, 6.8, 7.8], "optB88-vdW": [0.89, 4.6, 6.1, 7.2], "RPBE": [-0.58, 0.91, 4.3, 5.9, 7.1], "bonds_at_the_saddle": "C–C 1.92 Å", "log10_prefactor": 13.9}, {"step": "CH3C(C)CH* → CH3CC* + CH*", "times": "2", "rev-vdW-DF2": [-0.68, 0.59, 7.0, 8.0, 8.8], "r²SCAN+rVV10": [-0.74, 0.63, 6.6, 7.7, 8.5], "optB88-vdW": [-0.68, 0.64, 6.5, 7.6, 8.4], "RPBE": [-0.66, 0.66, 6.3, 7.4, 8.2], "bonds_at_the_saddle": "C–C 1.84 Å", "log10_prefactor": 13.2}, {"step": "CH3CC* → CH3C* + C*", "times": "4", "rev-vdW-DF2": [-0.88, 0.58, 7.5, 8.5, 9.3], "r²SCAN+rVV10": [-1.04, 0.55, 7.8, 8.8, 9.5], "optB88-vdW": [-0.75, 0.69, 6.4, 7.6, 8.5], "RPBE": [-0.71, 0.67, 6.7, 7.8, 8.7], "bonds_at_the_saddle": "C–C 1.88 Å", "log10_prefactor": 13.7}, {"step": "CH3C* → CH2C* + H*", "times": "4", "rev-vdW-DF2": [0.04, 0.61, 7.1, 8.0, 8.7], "r²SCAN+rVV10": [-0.03, 0.6, 7.2, 8.1, 8.8], "optB88-vdW": [0.12, 0.67, 6.4, 7.5, 8.2], "RPBE": [0.21, 0.72, 5.9, 7.1, 7.9], "bonds_at_the_saddle": "C–H 1.66 Å", "log10_prefactor": 13.4}, {"step": "CH2C* → CHC* + H*", "times": "4", "rev-vdW-DF2": [-0.31, 0.39, 10.2, 10.7, 11.1], "r²SCAN+rVV10": [0.37, 10.4, 10.9, 11.2], "optB88-vdW": [-0.2, 0.46, 9.4, 10.0, 10.5], "RPBE": [-0.21, 0.46, 9.4, 10.1, 10.5], "bonds_at_the_saddle": "C–H 1.52 Å", "log10_prefactor": 14.1}, {"step": "CHC* → C2* + H*", "times": "4", "values": "as above"}, {"step": "CH* → C* + H*", "times": "2", "rev-vdW-DF2": [-0.12, 0.9, 5.1, 6.6, 7.6], "r²SCAN+rVV10": [-0.23, 0.88, 5.3, 6.8, 7.8], "optB88-vdW": [-0.03, 1.01, 4.0, 5.7, 6.8], "RPBE": [-0.03, 0.97, 4.4, 6.0, 7.1], "bonds_at_the_saddle": "C–H 1.47 Å", "log10_prefactor": 14.5}, {"step": "2 H* → H2*, with no saddle by assumption", "times": "11", "note": "Many starts of H2* fell apart as they relaxed on the learned potential PET-MAD, so the simulation lets it split and rejoin with no saddle, beside any path that has one. DFT didn't test that.", "reaction_energy_eV": {"rev-vdW-DF2": 0.81, "r²SCAN+rVV10": 0.92, "optB88-vdW": 0.74, "RPBE": 0.74}}, {"step": "H2* → H2(g)", "times": "11", "rev-vdW-DF2": [0.53, 0.53, 9.0, 9.9, 10.5], "r²SCAN+rVV10": [0.68, 0.68, 7.4, 8.6, 9.4], "optB88-vdW": [0.47, 0.47, 9.6, 10.4, 10.9], "RPBE": [0.32, 0.32, 11.3, 11.8, 12.1], "log10_prefactor": 14.6}, {"step": "Ru* → Ru(s)", "values": "as above"}]}, "by_thermodynamics": {"about": "Each reactant's most favourable overall reaction by itself or with the film, whatever its rate, among the calculated solids and this network's gases, by rev-vdW-DF2's free energy at 300 °C.", "Ru(dmpd)2": {"reaction": "Ru(dmpd)2(g) → Ru(s) + 17/2 C(s) + 11/2 CH4(g)", "electronic energy, and free energy at 200, 300 and 400 °C with each gas at 1 bar, in eV": {"rev-vdW-DF2": [-5.66, -8.75, -9.32, -9.88], "r²SCAN+rVV10": [-5.77, -8.85, -9.43, -9.98], "optB88-vdW": [-5.76, -8.85, -9.42, -9.97], "RPBE": [-5.35, -8.43, -9.01, -9.56]}, "agreement": "The functionals agree on the sign at 300 °C, where they differ by up to 0.42 eV, or 5% of its mean size."}, "CH3OH": {"reaction": "CH3OH(g) → 1/4 CO2(g) + 3/4 CH4(g) + 1/2 H2O(g)", "electronic energy, and free energy at 200, 300 and 400 °C with each gas at 1 bar, in eV": {"rev-vdW-DF2": [-0.68, -0.99, -1.04, -1.09], "r²SCAN+rVV10": [-0.7, -1.01, -1.06, -1.11], "optB88-vdW": [-0.68, -0.99, -1.04, -1.1], "RPBE": [-0.78, -1.09, -1.15, -1.2]}, "agreement": "The functionals agree on the sign at 300 °C, where they differ by up to 0.11 eV, or 10% of its mean size."}}, "decomposition_in_the_gas": {"method": "Single points in Gaussian bases in our DFT code, on PBE0-D3(BJ) structures, for the single steps that a search with the learned potential OrbMol-v2 found likeliest. Saddles have transition-state theory's rates, and bonds that break without one a ceiling, from rejoining at every collision. The rates are for 10 Pa of the vapour in 100 Pa of N2, and are forward ones alone, so less is lost where the products rejoin. Surfaces, chains and routes of several steps aren't counted, and can be far faster. Against 5 measured rates of silanes' and aluminium alkyls' eliminations at high pressure, the rates were off by a mean factor of 18.1 in ωB97M-V, 19.8 in PBE0-D3(BJ) and 86.0 in r²SCAN-D4. As free-energy barriers, in ωB97M-V, 8 differences between them of over 0.2 eV (0.68 on average) were 29% off, and 100% had the right sign. So ωB97M-V missed our pass mark (tenfold, with differences under 50% off and 85% right in sign). No transition metal's rate was checked, nor the slowing at low pressure. These rates aren't in the simulation.", "Ru(dmpd)2": {"fastest_at_400_°C": "Ru(dmpd)2 → Ru(CH3C(CH2)CHC(CH2)CH2) + Hdmpd", "log10 of a ceiling on the calculated channels' forward rate per second at 200, 300 and 400 °C": {"ωB97M-V": [-21.6, -14.0, -8.7], "PBE0-D3(BJ)": [-21.3, -13.8, -8.5], "r²SCAN-D4": [-21.9, -14.2, -8.9], "ωB97M(2)": [-26.0, -18.2, -12.5], "CCSD(T)": [-24.2, -16.2, -10.5]}}, "CH3OH": {"fastest_at_400_°C": "CH3OH → CH3 + OH", "log10 of a ceiling on the calculated channels' forward rate per second at 200, 300 and 400 °C": {"ωB97M-V": [-27.2, -20.1, -15.0], "PBE0-D3(BJ)": [-26.3, -19.3, -14.4], "r²SCAN-D4": [-24.5, -17.9, -13.2], "ωB97M(2)": [-27.5, -20.3, -15.2], "CCSD(T)": [-26.8, -19.7, -14.8]}}}}, "simulated_growth": {"about": "Simulated every 25 °C. Growth is the metal's atoms a nm² in the last cycle, and counts from 0.15. It's unlimited, as in chemical vapour deposition, if it's over 30 or if a dose of the precursor by itself still deposits over a quarter as much after 200 to 1,900 s of it, on the shared steps, which lack any traps or routes that this cycle's add. That deposit may then still be changing, by tenfold or more. What one reactant deposits otherwise is named at about that share, and etching is a net loss of the metal. Such rates assume an endless supply of gas. Self-limited growth needn't be saturated, since the cycle may clear the residues that stop a reactant by itself. A window is where growth is self-limited, the metal's share of the deposit is within 9 at.% of the film's, the precursor doesn't go on depositing with its residues, and no foreign solid is named. One is named only if it's favoured at the end of every dose (in unlimited growth, of the precursor's), among the elements and the incomplete set of compounds, nearly all binary, that were calculated. The face also has to hold over one atom a nm² of each of its foreign elements, even if only in whole ligands, so a solid may be favoured within a window too. Of several, the one that gains most for each of its atoms is named, though another may be more stable. All four functionals put every checked deposition from a halide, a carbonyl or RuO4 too far uphill, by about half of its enthalpy's mean size, so a lack of growth, or etching, may be false even where they agree.", "doubt": "The precursor's carbon has no sink in the model's main runs, so any that stays shuts the face, and limits the growth by assumption. A lack of deposition by the precursor alone, or a window's upper end, is therefore no sign that it's stable. In the other limit, if its carbon can also become graphite with no barrier, which may be too easy, the precursor alone first goes on depositing at 125 °C in rev-vdW-DF2. Only bare C atoms and chains become graphite, so any other fragments can jam the face, and delay that by over 100 K.", "rev-vdW-DF2": {"outcomes": {"50 to 650 °C": "no growth of Ru, with solid C favoured"}, "°C": [100, 150, 200, 250, 300, 350, 400], "Ru in a cycle": [0, 0, 0, 0, 0, 0, 0], "Ru from the precursor alone, with no sink for its carbon": [0, 0, 0, 0, 0, 0, 0], "Ru from the precursor alone, if its residues can form solids, and its carbon graphite, with no barrier": [0, 1.6, 660, 5300, 4200, 1500, 520], "C left in broken ligands by its first dose": [19, 20, 14, 11, 9.4, 9.2, 9.4], "at_400_°C_where_the_cycles_give_no_growth": {"left_on_each_nm2": {"C2*": 5.9, "C*": 1.4, "CHC*": 0.059}, "most_limiting_step": "The face is still slowly filling with C, of which the doses remove less than they bring."}}, "r²SCAN+rVV10": {"outcomes": {"50 to 650 °C": "no growth of Ru, with solid C favoured"}, "°C": [100, 150, 200, 250, 300, 350, 400], "Ru in a cycle": [0, 0, 0, 0, 0, 0, 0], "Ru from the precursor alone, with no sink for its carbon": [0, 0, 0, 0, 0, 0, 0], "Ru from the precursor alone, if its residues can form solids, and its carbon graphite, with no barrier": [0, 1.4, 1.5, 470, 12000, 28000, 15000], "C left in broken ligands by its first dose": [19, 20, 21, 18, 15, 14, 13], "at_400_°C_where_the_cycles_give_no_growth": {"left_on_each_nm2": {"C2*": 6.4, "C*": 0.95, "CHC*": 0.17}, "most_limiting_step": "The face is still slowly filling with C, of which the doses remove less than they bring."}}, "optB88-vdW": {"outcomes": {"50 to 650 °C": "no growth of Ru, with solid C favoured"}, "°C": [100, 150, 200, 250, 300, 350, 400], "Ru in a cycle": [0, 0, 0, 0, 0, 0, 0], "Ru from the precursor alone, with no sink for its carbon": [0, 0, 0, 0, 0, 0, 0], "Ru from the precursor alone, if its residues can form solids, and its carbon graphite, with no barrier": [0, 1.4, 59, 2500, 28000, 50000, 26000], "C left in broken ligands by its first dose": [19, 18, 15, 11, 8.6, 7.7, 7.6], "at_400_°C_where_the_cycles_give_no_growth": {"left_on_each_nm2": {"C2*": 6.5, "C*": 0.89, "CHC*": 0.062}, "most_limiting_step": "None was found within a few cycles, but making C2H2* → C2H2(g) ten times faster both ways helps later. Over the last 20 of 200 more cycles the mean growth is 0.00038 with that haste, and 5.8e-05 without. No other step was followed so long."}}, "RPBE": {"outcomes": {"50 to 650 °C": "no growth of Ru"}, "°C": [100, 150, 200, 250, 300, 350, 400], "Ru in a cycle": [0, 0, 0, 0, 0, 0, 0], "Ru from the precursor alone, with no sink for its carbon": [0, 0, 0, 0, 0, 0, 0], "Ru from the precursor alone, if its residues can form solids, and its carbon graphite, with no barrier": [0, 0, 0, 0, 0, 0, 0], "C left in broken ligands by its first dose": [0, 0, 0, 0, 0, 0, 0], "at_400_°C_where_the_cycles_give_no_growth": {"left_on_each_nm2": {"C*": 1.7, "O*": 1.7}, "most_limiting_step": "The face is still slowly filling with C, of which the doses remove less than they bring."}}, "rev-vdW-DF2, if every adsorbate crowds every other": {"50 to 650 °C": "no growth of Ru, with solid C favoured"}}, "one_simulated_cycle": {"about": "Cycle 100 of rev-vdW-DF2's simulation at 400 °C, on each nm². Only the largest amounts are given.", "doses": [{"dose": "Ru(dmpd)2", "gases_given_off_less_taken_up": {"H2(g)": 0.019}, "left_after_its_purge": {"C2*": 6.0, "C*": 1.4}}, {"dose": "CH3OH", "gases_given_off_less_taken_up": {"H2(g)": 2.9, "CH3OH(g)": -1.5, "CO(g)": 1.4, "HCHO(g)": 0.071}, "left_after_its_purge": {"C2*": 5.9, "C*": 1.4, "CHC*": 0.059}}]}, "simulated_window_up_to_400_°C": {"rev-vdW-DF2": "none", "r²SCAN+rVV10": "none", "optB88-vdW": "none", "RPBE": "none", "agreement": "No functional has one.", "rev-vdW-DF2, if every adsorbate crowds every other": "none"}}